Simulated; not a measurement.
{"formula": "RbNaSO4", "space_group": "P2_1/m", "property": "electric field gradients and quadrupole couplings", "method": {"name": "r²SCAN", "program": "dft", "known_error": "In our tests on 74 crystals, 83 quadrupole couplings of various elements lay typically 10% from the measured ones, and within 25% four times in five, though small ones can be far off."}, "notes": ["The gradients are for atoms at rest. Vzz is the tensor's principal value of largest size. A coupling is the size of eQVzz/h, for the isotope's tabulated quadrupole moment Q (Stone, IAEA, INDC(NDS)-0833, 2021). A site's number counts its element's sites in the structure's order.", "The remaining notes are on the crystal's structure and ground state.", "The gap in r²SCAN is typically 20 to 30% too narrow, by our tests."], "values": {"sites": {"Rb": {"Vzz_1e21_V_per_m2": 2.81, "asymmetry": 0.41, "isotope": "87Rb", "quadrupole_coupling_size_MHz": 9.06, "highest_NQR_line_MHz": 4.65}, "Na": {"Vzz_1e21_V_per_m2": -1.14, "asymmetry": 0.22, "Vzz_axis": "towards a neighbouring O", "isotope": "23Na", "quadrupole_coupling_size_MHz": 2.86, "highest_NQR_line_MHz": 1.44}, "S": {"Vzz_1e21_V_per_m2": 1.08, "asymmetry": 0.18, "isotope": "33S", "quadrupole_coupling_size_MHz": 1.82, "highest_NQR_line_MHz": 0.914}, "O1": {"Vzz_1e21_V_per_m2": 13.2, "asymmetry": 0.04, "isotope": "17O", "quadrupole_coupling_size_MHz": 8.16, "highest_NQR_line_MHz": 2.45}, "O2": {"Vzz_1e21_V_per_m2": 13.2, "asymmetry": 0.07, "isotope": "17O", "quadrupole_coupling_size_MHz": 8.14, "highest_NQR_line_MHz": 2.44}, "O3": {"Vzz_1e21_V_per_m2": 13.2, "asymmetry": 0.08, "isotope": "17O", "quadrupole_coupling_size_MHz": 8.15, "highest_NQR_line_MHz": 2.44}}}, "structure": {"cell": {"a": 4.996, "b": 5.53, "c": 7.712, "beta": 100.57}, "sites": [["Rb", "2e", 0.1912, 0.25, 0.1229], ["Na", "2e", 0.7864, 0.25, 0.4644], ["S", "2e", 0.3769, 0.25, 0.7063], ["O", "2e", 0.2816, 0.25, 0.51], ["O", "2e", 0.6782, 0.25, 0.7451], ["O", "4f", 0.2726, 0.029, 0.7797]], "relaxed_in": "r²SCAN", "starting_structure": "a calculated one from the Alexandria database"}, "ground_state": {"method": "r²SCAN", "program": "dft", "energy_above_hull_meV_per_atom": 13, "magnetic_order": "none"}, "run_times": {"this_property": ["r²SCAN single point with electric field gradients (14 atoms, 200 k-points): 14 s on 16 vCPUs (Intel Xeon)."]}}